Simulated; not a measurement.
{"title": "A matched pair for the selective deposition of Ru: RuO₄, with MeSH as the inhibitor, on Cu(111) and on SiOCH", "precursor": "RuO₄ [ruthenium tetroxide]", "inhibitor": "MeSH [methanethiol]", "co-reactant": "H₂ [hydrogen]", "series": ["Selective deposition: RuO₄ [ruthenium tetroxide], after each inhibitor, on two surfaces. The first is bare Cu(111), and the second is methylated amorphous SiO₂ (a model of SiOCH), with 2.8 Si–CH₃ and 1.4 OH per nm²"], "method": "Plane-wave PAW DFT, on periodic slabs. Learned potentials quenched any glass and proposed the poses and paths, and r²SCAN+rVV10 refined the lowest, so it gives the structures, bond lengths and charges. The other functionals' energies are single points on those structures, with hybrids only where the slab has a gap. A lower pose or path may exist, and only a few sorts of first reaction were searched. On a layer those were up to three sorts at what is left of the surface, and one attack on the inhibitor.", "known_errors": "Such calculations failed our test of whether they predict a measured selectivity. A kinetic rule, which we fixed beforehand, turned their energies into a call of growth on one surface, on the other, or with no selectivity. It was right for 22 of 50 published cases (44%), where always saying “no selectivity” is right for 25. Of the 25 selective cases it got 6 and had 3 backwards, and it called 9 of the other 25 selective. Where all the functionals agreed it was right for 19 of 38. On 24 further cases it got 11, as does that same guess. This tests the slabs, the energies and that rule together, and says nothing of any one energy's accuracy. The simpler comparisons of rates that are given here weren't tested themselves, and neither they nor the methods' agreement should be read as a forecast of whether or where a film grows. Each surface is one small, ideal patch, which is taken to stay as it is. A rate is that of the most reactive site that was found, however scarce, so a face with few such sites can seem as reactive as one with many. Steps, grain boundaries, dirt, later reactions, the precursor's decomposition in the gas and the growth of nuclei are left out, so a ratio of first steps' rates isn't a film's selectivity. This method's transition states missed our check against measurements: r²SCAN+rVV10 put 18 of 19, mostly of small molecules on silicon and metals, lower against the gas than experiments do, and was off by 0.38 eV on average (76% of their mean size, or 3.7 decades in a rate at 250 °C), and rev-vdW-DF2 by 0.30 eV (59%). A second check judged r²SCAN+rVV10's mean errors by pass marks that we fixed beforehand. Its measurements are mostly of small molecules, and its desorptions mostly of weakly bound ones, near 200 K. The 55 free-energy barriers to desorption from metals were 22% off, mostly too high, which passes, but is no better than guessing one value for all (rev-vdW-DF2 was 30% off, mostly too low, and misses). Without Au and Ag r²SCAN+rVV10's error is 32%, which would miss. The 31 on bare oxides and graphite were 18% off, which passes (rev-vdW-DF2 was 29% off, and misses). The 20 prefactors of desorption were 1.5 decades off, mostly too high, which only just passes, but is no better than guessing one value for all. The 16 free-energy barriers to a first reaction on metals were 26% off, mostly too low, which misses (rev-vdW-DF2 was 26% off, mostly too low, and misses). The 14 free-energy barriers to a layer's decomposition on metals were 51% off, mostly too high, which misses, and is no better than guessing one value for all (rev-vdW-DF2 was 50% off, and misses). The worst was four times too high, in a perfect layer that left its fragments no free site, and 3 more layers gave no value. The 10 chances that a precursor reacts at a collision were 4.2 decades off, too high in 8, which misses, and is no better than guessing one value for all (rev-vdW-DF2 was 4.0 decades off, too high in 8, and misses). About half of those references are our estimates from the dose that saturates a face, whereas the calculation is for its best site. The 12 chances that H₂ or CH₄ reacts at a collision with a metal were 1.6 decades off, too high in 12, which passes (rev-vdW-DF2 was 1.0 decades off, too high in 10, and passes). The 43 full layers' densities were 27% off, which misses. On metals the outcome was right for 42 of 43 molecules that react on heating, and 18 of 27 that leave whole, which misses. Another 5 of its slowest cases hadn't ended. No rate was checked for a precursor of Mo, Ru or Hf, on a native oxide, or for any precursor on a layer. The SiOCH slab may not be in its lowest form. ", "definitions": "Energies are electronic ones, in eV, with no zero-point term. A binding energy, a top and a reaction energy count from the surface and the molecule apart, and are negative where they lie lower. A reaction's top is its highest saddle, or what stands in for one, and its products may lie higher still. Its barrier is that top above the whole molecule's bound state, as it's given. No barrier was searched between that state and the gas or a path's start, so the desorption barrier is taken as the binding's size. A reaction's values are those of the site where its path was followed, and its product may lie lower at another. A table of the fastest reaction's rates takes each method's own fastest at each temperature. But on a layer each reaction's way in from the gas was followed too, and gives the top where it's the harder step. A layer's loss counts from the intact layer, with any co-reactant apart. It's that of one of the better-held molecules, so a weaker one may go sooner, and the last ones later. A method that has no value for it is given r²SCAN+rVV10's in the fates. Those and the uptakes are a freshly dosed layer's, before any co-reactant. A star marks what is bound to the surface, and ·H a molecule or ligand that has taken up a hydrogen.", "rates": {"about": "Rates are by transition-state theory, from each named method's energies on r²SCAN+rVV10's structures, with a value for each temperature. The spread is the range of the methods' logarithms. rev-vdW-DF2 and optB88-vdW are close kin, so their agreement shows little. Gases are ideal, with their translation, rigid rotation, symmetry number and spin. Calculated vibrations are r²SCAN+rVV10's harmonic ones, of the whole molecule and of the surface's light atoms that it engages. A small imaginary one counts as real, and any under 50 cm⁻¹ is raised to that. Vibrations from the clean face are r²SCAN+rVV10's harmonic ones for the same sort of state without the inhibitor, so they leave out any entropy that crowding takes. Estimated vibrations come from a rule of ours, which turns a gas's rigid motions into soft vibrations and is fitted to calculated ones, so their prefactors are only typical ones. On 919 calculated states, most of them outside that fit, it misses the free energy's thermal part by 12% on average (about 13-fold in a rate at 280 °C), and by far more with bulky ligands, so it's shifted to match a like calculated state where there is one. Every site is taken to cover 0.2 nm², to match the calculated one, to ignore its neighbours and to trap each molecule that strikes it while it's empty. Desorption follows from that by detailed balance. “At once” marks a constant over kT/h, about 10¹³ s⁻¹, where this theory fails and no spread is given. A reaction's rate is how fast an unreacted site is converted for good, if that were its only reaction. A product can fall back until its by-product leaves, or until a further step uses it up, which is assumed to take a second. Only the time that a site spends unreacted is counted, so a rate can exceed that step's. A layer's group that leaves as a molecule counts as lost only once it's in the gas. An H atom that splits off an arriving molecule on a metal is assumed not to return. The rate includes the wait for a molecule, so it can't exceed the collisions, and methods that all reach that limit may still differ on the barrier. Tunnelling, other conformers and a weakly bound molecule's free gliding are left out, so the spread isn't the whole error. These are single steps on an ideal face, and not rates of growth.", "celsius": [150, 250, 350], "pressures_Pa": {"precursor": 10, "inhibitor": 100, "co-reactant": 100}}, "surfaces": {"Cu(111)": {"is": "bare Cu(111)", "work_function_eV": {"r²SCAN+rVV10": 4.93}}, "SiOCH": {"is": "methylated amorphous SiO₂ (a model of SiOCH), with 2.8 Si–CH₃ and 1.4 OH per nm²", "note": "This is one patch of 1.5 nm² of one glass, whose sites differ from each other and from other patches'. It has strained small rings, and hollows about 5 Å deep. Its methyls are all on top, where a real low-k film also has them inside, and often pores.", "slab's_band_edges_from_the_vacuum_eV": {"r²SCAN+rVV10": {"highest_filled": -7.73, "lowest_empty": -1.43}, "HSE06-D3(BJ)": {"highest_filled": -8.57, "lowest_empty": -1.24}}}}, "precursor_on_the_clean_surfaces": {"Cu(111)": {"cell": "0.88 nm², 64 atoms before the gas, 4×4 k-points and 540 eV", "whole_molecule": {"held_by": "9 bonds between its O and the face's Cu and 1 bond between its Ru and the face's Cu", "shortest_distances_Å": {"its O to the face's Cu": 1.97, "its Ru to the face's Cu": 2.66}, "its_most_stretched_bond": "Ru–O, by 14%", "bader_charge_of_the_bound_molecule_e": -1.94, "binding_energy_eV": {"r²SCAN+rVV10": -3.62, "rev-vdW-DF2": -2.58, "optB88-vdW": -2.7, "spread": "1.04 eV (29%)"}, "vibrations": "calculated", "desorption": {"log10_prefactor_per_second_at_250_C": 16.9, "log10_rate_constant_per_second": {"r²SCAN+rVV10": [-25.5, -17.4, -11.9], "rev-vdW-DF2": [-13.1, -7.3, -3.5], "optB88-vdW": [-14.5, -8.4, -4.4], "spread": [12.4, 10.1, 8.4]}}}, "fastest_reaction_by_r²SCAN+rVV10_at_250_C": {"equation": "RuO₄ → RuO₃* + O*", "doubts": ["Some of these results are doubtful; see the notes after them."], "sort": "scission of its Ru–O bond", "lengths_at_its_top_Å": {"Ru–O, parting": 2.71}, "bader_charge_of_the_gas's_atoms_at_its_end_e": -2.28, "barrier_eV": {"r²SCAN+rVV10": 0.81, "rev-vdW-DF2": 0.79, "optB88-vdW": 0.8, "spread": "0.02 eV (2%)"}, "top_eV": {"r²SCAN+rVV10": -2.81, "rev-vdW-DF2": -1.79, "optB88-vdW": -1.9, "spread": "1.02 eV (36%)"}, "reaction_energy_eV": {"r²SCAN+rVV10": -3.31, "rev-vdW-DF2": -2.19, "optB88-vdW": -2.28, "spread": "1.12 eV (34%)"}, "vibrations": "calculated", "log10_prefactor_per_second_at_250_C": 13.0, "notes_on_the_results": {"doubts": ["By r²SCAN+rVV10 at 250 °C its product mostly falls back, so its rate rests on the assumed further step, and would be higher if that is quicker, as when its parts move apart on the metal or one of them desorbs.", "One of its bonds parts where no saddle was located, so its saddle is that of another stage.", "Its reaction energy is that of a lower form of the product, to which no way was calculated."]}}, "log10_rate_of_the_fastest_reaction_per_site_per_second": {"r²SCAN+rVV10": [-3.0, -2.3, -1.9], "rev-vdW-DF2": [-3.9, -3.1, -2.5], "optB88-vdW": [-4.2, -3.3, -2.7], "spread": [1.2, 1.0, 0.8]}}, "SiOCH": {"cell": "1.45 nm², 109 atoms before the gas, 1×1 k-points and 540 eV", "doubts": ["Some of these results are doubtful; see the notes after them."], "whole_molecule": {"held_by": "1 hydrogen bond between its O and the face's H", "shortest_distances_Å": {"its O to the face's H": 2.04}, "bader_charge_of_the_bound_molecule_e": -0.03, "binding_energy_eV": {"r²SCAN+rVV10": -0.6, "rev-vdW-DF2": -0.48, "optB88-vdW": -0.69, "HSE06-D3(BJ)": -0.7, "ωB97M-V": -0.58, "spread": "0.22 eV (37%)"}, "vibrations": "calculated", "desorption": {"log10_prefactor_per_second_at_250_C": 15.4, "log10_rate_constant_per_second": {"r²SCAN+rVV10": [9.5, 10.7, 11.4], "rev-vdW-DF2": [11.0, 11.9, 12.5], "optB88-vdW": [8.5, 9.8, 10.7], "HSE06-D3(BJ)": [8.4, 9.8, 10.6], "ωB97M-V": [9.8, 10.9, 11.6], "spread": [2.6, 2.1, 1.9]}}}, "fastest_reaction_by_r²SCAN+rVV10_at_250_C": {"equation": "C–H* + RuO₄ → C–(RuO₄·H)*", "doubts": ["Some of these results are doubtful; see the notes after them."], "sort": "addition of the face's C–H to two of its oxo ligands", "lengths_at_its_top_Å": {"C–H, parting": 1.49, "H–O, forming": 1.12, "O–C, forming": 2.27}, "bader_charge_of_the_gas's_atoms_at_its_end_e": -1.21, "barrier_eV": {"r²SCAN+rVV10": 1.39, "rev-vdW-DF2": 1.3, "optB88-vdW": 1.37, "HSE06-D3(BJ)": 1.3, "ωB97M-V": 1.37, "spread": "0.09 eV (6%)"}, "top_eV": {"r²SCAN+rVV10": 0.78, "rev-vdW-DF2": 0.83, "optB88-vdW": 0.68, "HSE06-D3(BJ)": 0.6, "ωB97M-V": 0.79, "spread": "0.23 eV (29%)"}, "reaction_energy_eV": {"r²SCAN+rVV10": -1.36, "rev-vdW-DF2": -1.07, "optB88-vdW": -1.23, "HSE06-D3(BJ)": -2.16, "ωB97M-V": -2.54, "spread": "1.47 eV (108%)"}, "vibrations": "calculated", "log10_prefactor_per_second_at_250_C": 11.5, "notes_on_the_results": {"doubts": ["Its reaction energy is that of a lower form of the product, to which no way was calculated."]}}, "log10_rate_of_the_fastest_reaction_per_site_per_second": {"r²SCAN+rVV10": [-8.9, -7.2, -6.0], "rev-vdW-DF2": [-9.5, -7.7, -6.4], "optB88-vdW": [-7.7, -6.3, -5.2], "HSE06-D3(BJ)": [-6.7, -5.4, -4.5], "ωB97M-V": [-9.0, -7.3, -6.1], "spread": [2.8, 2.3, 1.9]}, "other_reactions": [{"equation": "O–H* + RuO₄ → O–RuO₃(OH)*", "r²SCAN+rVV10": {"top_eV": 0.74, "reaction_energy_eV": 0.54}, "notes_on_the_results": {"doubts": ["At 250 °C its product mostly falls back."]}}], "notes_on_the_results": {"doubts": ["The search for poses also met a reacted state at about -1.7 eV in r²SCAN+rVV10, below the bound molecule and every product on the surface that is given. No path to it is given, so the molecule may be held more firmly than these values and rates suggest."]}}}, "inhibitor_on_the_clean_surfaces": {"Cu(111)": {"cell": "0.88 nm², 64 atoms before the gas, 4×4 k-points and 510 eV", "whole_molecule": {"held_by": "1 bond between its S and the face's Cu", "shortest_distances_Å": {"its S to the face's Cu": 2.33}, "bader_charge_of_the_bound_molecule_e": 0.09, "binding_energy_eV": {"r²SCAN+rVV10": -0.86, "rev-vdW-DF2": -0.69, "optB88-vdW": -0.71, "spread": "0.17 eV (20%)"}, "vibrations": "calculated", "desorption": {"log10_prefactor_per_second_at_250_C": 16.0, "log10_rate_constant_per_second": {"r²SCAN+rVV10": [6.9, 8.7, 9.8], "rev-vdW-DF2": [9.0, 10.3, 11.2], "optB88-vdW": [8.7, 10.1, 11.0], "spread": [2.1, 1.6, 1.4]}}}, "fastest_reaction_by_r²SCAN+rVV10_at_250_C": {"equation": "MeSH → SMe* + H*, by S–H scission", "doubts": ["Some of these results are doubtful; see the notes after them."], "sort": "scission of its S–H bond", "lengths_at_its_top_Å": {"S–H, parting": 1.68}, "bader_charge_of_the_gas's_atoms_at_its_end_e": -0.65, "barrier_eV": {"r²SCAN+rVV10": 0.41, "rev-vdW-DF2": 0.47, "optB88-vdW": 0.55, "spread": "0.14 eV (34%)"}, "top_eV": {"r²SCAN+rVV10": -0.46, "rev-vdW-DF2": -0.21, "optB88-vdW": -0.16, "spread": "0.30 eV (65%)"}, "reaction_energy_eV": {"r²SCAN+rVV10": -1.59, "rev-vdW-DF2": -1.17, "optB88-vdW": -1.13, "spread": "0.46 eV (29%)"}, "vibrations": "calculated", "log10_prefactor_per_second_at_250_C": 13.0, "notes_on_the_results": {"doubts": ["By r²SCAN+rVV10 at 250 °C its H could return within a second, so its rate holds only if that H is carried off."]}}, "log10_rate_of_the_fastest_reaction_per_site_per_second": {"r²SCAN+rVV10": [5.6, 5.5, 5.4], "rev-vdW-DF2": [5.2, 4.7, 4.4], "optB88-vdW": [4.6, 4.2, 3.9], "spread": [1.0, 1.3, 1.5]}, "other_reactions": [{"equation": "MeSH → CH₃S* + H*, by C–H scission", "r²SCAN+rVV10": {"top_eV": 0.58, "reaction_energy_eV": -0.23}}]}, "SiOCH": {"cell": "1.45 nm², 109 atoms before the gas, 1×1 k-points and 540 eV", "whole_molecule": {"held_by": "1 hydrogen bond between its S and the face's H", "shortest_distances_Å": {"its S to the face's H": 2.3}, "bader_charge_of_the_bound_molecule_e": 0.05, "binding_energy_eV": {"r²SCAN+rVV10": -0.55, "rev-vdW-DF2": -0.55, "optB88-vdW": -0.66, "HSE06-D3(BJ)": -0.63, "ωB97M-V": -0.54, "spread": "0.12 eV (22%)"}, "vibrations": "calculated", "desorption": {"log10_prefactor_per_second_at_250_C": 15.5, "log10_rate_constant_per_second": {"r²SCAN+rVV10": [10.3, 11.4, 12.0], "rev-vdW-DF2": [10.4, 11.4, 12.0], "optB88-vdW": [9.0, 10.3, 11.1], "HSE06-D3(BJ)": [9.4, 10.6, 11.4], "ωB97M-V": [10.4, 11.4, 12.1], "spread": [1.4, 1.1, 1.0]}}}, "fastest_reaction_by_r²SCAN+rVV10_at_250_C": {"equation": "OH* + MeSH → SMe* + H₂O", "sort": "condensation of its S–H with the face's O–H group", "lengths_at_its_top_Å": {"S–H, parting": 1.76, "Si–O, parting": 1.8, "H–O, forming": 1.12, "Si–S, forming": 2.4}, "barrier_eV": {"r²SCAN+rVV10": 1.6, "rev-vdW-DF2": 1.57, "optB88-vdW": 1.66, "HSE06-D3(BJ)": 1.66, "ωB97M-V": 1.75, "spread": "0.18 eV (11%)"}, "top_eV": {"r²SCAN+rVV10": 1.05, "rev-vdW-DF2": 1.02, "optB88-vdW": 1.0, "HSE06-D3(BJ)": 1.03, "ωB97M-V": 1.21, "spread": "0.21 eV (20%)"}, "reaction_energy_with_the_by_product_in_the_gas_eV": {"r²SCAN+rVV10": 0.44, "rev-vdW-DF2": 0.39, "optB88-vdW": 0.36, "HSE06-D3(BJ)": 0.31, "ωB97M-V": 0.42, "spread": "0.13 eV (30%)"}, "desorption_barrier_of_the_by_product_eV": {"r²SCAN+rVV10": 0.34, "rev-vdW-DF2": 0.28, "optB88-vdW": 0.34, "HSE06-D3(BJ)": 0.3, "ωB97M-V": 0.31, "spread": "0.06 eV (18%)"}, "vibrations": "calculated and estimated", "log10_prefactor_per_second_at_250_C": 11.2}, "log10_rate_of_the_fastest_reaction_per_site_per_second": {"r²SCAN+rVV10": [-10.4, -9.5, -7.8], "rev-vdW-DF2": [-11.6, -9.2, -7.6], "optB88-vdW": [-10.9, -9.0, -7.4], "HSE06-D3(BJ)": [-9.3, -9.3, -7.7], "ωB97M-V": [-11.8, -10.8, -9.1], "spread": [2.5, 1.8, 1.7]}, "other_reactions": [{"equation": "MeSH → SMe* + H*, by S–H scission, opening one of the face's Si–O bonds", "r²SCAN+rVV10": {"top_eV": 0.89, "reaction_energy_eV": -0.29}, "notes_on_the_results": {"doubts": ["At 250 °C its product mostly falls back."]}}]}}, "inhibitor_layers": {"Cu(111)": {"form": "a layer of CH₃S from MeSH, held by S–Cu bonds (MeSH → CH₃S* + ½ H₂)", "molecules_in_the_cell": 9, "molecules_per_nm2": 6.1, "height_Å": 4.1, "bonds_to_the_face": {"S–Cu": {"for_each_molecule": 2.7, "mean_Å": 2.31}}, "share_of_the_face_hidden_from_above": 0.96, "widest_opening_from_above_Å": 0.6, "widest_opening_with_one_missing_Å": 2.9, "energy_of_adding_the_first_eV": {"r²SCAN+rVV10": -1.26, "rev-vdW-DF2": -0.99, "optB88-vdW": -0.99, "spread": "0.27 eV (21%)"}, "loss_by_heat": {"equation": "CH₃S* → CH₃* + S*", "doubts": ["Some of these results are doubtful; see the notes after them."], "top_eV": {"r²SCAN+rVV10": 1.35, "rev-vdW-DF2": 1.27, "optB88-vdW": 1.28, "spread": "0.08 eV (6%)"}, "reaction_energy_eV": {"r²SCAN+rVV10": 0.41, "rev-vdW-DF2": 0.56, "optB88-vdW": 0.63, "spread": "0.22 eV (54%)"}, "vibrations": "calculated and estimated", "log10_rate_of_crossing_its_top_per_molecule_per_second": {"r²SCAN+rVV10": [-2.7, 0.2, 2.2], "rev-vdW-DF2": [-1.9, 0.9, 2.8], "optB88-vdW": [-2.0, 0.8, 2.8], "spread": [0.8, 0.7, 0.6]}, "notes_on_the_results": {"doubts": ["By r²SCAN+rVV10 at 250 °C its product mostly falls back, so its rate of crossing is an upper limit on its decomposing by this path.", "In CH₃S* → CH₃* + S* nothing was followed to the gas. Its products lie where the path ended, which may be far above their lowest places. So the molecule may decompose nearly as fast as it crosses that top."]}}, "loss_by_H₂": {"equation": "CH₃S* + H₂ → MeSH + H*", "doubts": ["Some of these results are doubtful; see the notes after them."], "top_eV": {"r²SCAN+rVV10": 0.95, "rev-vdW-DF2": 0.97, "optB88-vdW": 1.01, "spread": "0.06 eV (6%)"}, "reaction_energy_with_the_by_product_in_the_gas_eV": {"r²SCAN+rVV10": 1.16, "rev-vdW-DF2": 1.05, "optB88-vdW": 1.12, "spread": "0.11 eV (9%)"}, "the_same_with_the_product_settled_to_a_lower_form_which_the_rates_do_not_use_eV": {"r²SCAN+rVV10": 0.91, "rev-vdW-DF2": 0.82, "optB88-vdW": 0.91, "spread": "0.09 eV (10%)"}, "vibrations": "calculated", "log10_rate_per_molecule_per_second": {"r²SCAN+rVV10": [-7.2, -5.1, -3.7], "rev-vdW-DF2": [-7.4, -5.3, -3.8], "optB88-vdW": [-7.9, -5.7, -4.2], "spread": [0.7, 0.6, 0.5]}, "notes_on_the_results": {"doubts": ["A stretch of its way has no located saddle, and a higher one may lie there."]}}}, "SiOCH": {"no_layer": "No layer was built, since by r²SCAN+rVV10 the whole molecule leaves within a second even at 100 °C, and no reaction that was found would leave a lasting product within an hour at 1 kPa and up to 400 °C."}}, "precursor_on_a_full_layer": {"Cu(111)": {"note": "These take the layer as given, though r²SCAN+rVV10 doesn't show it to stay at 250 or 350 °C.", "cell": "1.48 nm², with 153 atoms in the slab and its layer, 2×2 k-points and a cutoff of 540 eV", "doubts": ["Some of these results are doubtful; see the notes after them."], "whole_molecule": {"held_by": "the charge that it has traded with the surface, with no bond or hydrogen bond, going by distances", "shortest_distances_Å": {"its O to an inhibitor's H": 2.4}, "height_of_its_Ru_above_the_undisturbed_layer's_highest_heavy_atom_Å": 2.3, "bader_charge_of_the_bound_molecule_e": -0.58, "binding_energy_eV": {"r²SCAN+rVV10": -0.95, "rev-vdW-DF2": -0.81, "optB88-vdW": -0.94, "spread": "0.14 eV (15%)"}, "vibrations": "estimated", "desorption": {"log10_prefactor_per_second_at_250_C": 15.4, "log10_rate_constant_per_second": {"r²SCAN+rVV10": [5.4, 7.3, 8.6], "rev-vdW-DF2": [7.1, 8.7, 9.8], "optB88-vdW": [5.5, 7.4, 8.7], "spread": [1.7, 1.4, 1.2]}}}, "fastest_reaction_by_r²SCAN+rVV10_at_250_C": {"equation": "RuO₄ → RuO₃* + O*", "sort": "scission of its Ru–O bond", "lengths_at_its_top_Å": {"Ru–O, parting": 2.49}, "barrier_eV": "Its top lies below the bound state that is given.", "top_eV": {"r²SCAN+rVV10": -1.33, "rev-vdW-DF2": -0.5, "optB88-vdW": -0.69, "spread": "0.83 eV (62%)"}, "reaction_energy_eV": {"r²SCAN+rVV10": -2.14, "rev-vdW-DF2": -1.19, "optB88-vdW": -1.4, "spread": "0.95 eV (44%)"}, "vibrations": "from the clean face and estimated"}, "log10_rate_of_the_fastest_reaction_per_site_per_second": {"r²SCAN+rVV10": [4.3, 4.3, 4.1], "rev-vdW-DF2": [1.5, -1.1, -2.9], "optB88-vdW": [3.8, 0.9, -1.2], "spread": [2.8, 5.4, 7.0]}, "other_reactions": [{"equation": "[CH₂S]H* + RuO₄ → [CH₂S]ORuO₂(OH)*, where the inhibitor's group is in square brackets", "r²SCAN+rVV10": {"top_eV": 0.04, "reaction_energy_eV": -1.58}}], "notes_on_the_results": {"doubts": ["The bound precursor is partly or wholly an ion, with no bond to the face or the layer. Such ions repel, so this binding holds only for about one to a cell, and doesn't show that they would fill the sites. No hybrid checked that transfer of charge, which semilocal functionals tend to overstate."]}}}, "precursor_on_a_layer_with_one_molecule_missing": {"Cu(111)": {"note": "These take the layer as given, though r²SCAN+rVV10 doesn't show it to stay at 250 or 350 °C.", "cell": "1.48 nm², with 148 atoms in the slab and its layer, 2×2 k-points and a cutoff of 540 eV", "doubts": ["Some of these results are doubtful; see the notes after them."], "not_searched": ["No further reaction was searched, since in the learned potential the precursor reacts freely with the face itself."], "whole_molecule": {"held_by": "bonding of its O to the face's Cu", "shortest_distances_Å": {"its O to the face's Cu": 1.91}, "height_of_its_Ru_above_the_undisturbed_layer's_highest_heavy_atom_Å": -0.4, "bader_charge_of_the_bound_molecule_e": -1.47, "binding_energy_eV": {"r²SCAN+rVV10": -3.01, "rev-vdW-DF2": -2.25, "optB88-vdW": -2.39, "spread": "0.76 eV (25%)"}, "vibrations": "estimated", "desorption": {"log10_prefactor_per_second_at_250_C": 17.0, "log10_rate_constant_per_second": {"r²SCAN+rVV10": [-18.7, -11.9, -7.3], "rev-vdW-DF2": [-9.6, -4.5, -1.1], "optB88-vdW": [-11.3, -5.9, -2.2], "spread": [9.1, 7.4, 6.2]}}}, "fastest_reaction_by_r²SCAN+rVV10_at_250_C": {"equation": "RuO₄ → RuO₃* + O*", "doubts": ["Some of these results are doubtful; see the notes after them."], "sort": "scission of its Ru–O bond", "lengths_at_its_top_Å": {"Ru–O, parting": 2.12}, "barrier_eV": {"r²SCAN+rVV10": 0.67, "rev-vdW-DF2": 0.91, "optB88-vdW": 0.93, "spread": "0.26 eV (39%)"}, "top_eV": {"r²SCAN+rVV10": -2.35, "rev-vdW-DF2": -1.34, "optB88-vdW": -1.46, "spread": "1.01 eV (43%)"}, "reaction_energy_eV": {"r²SCAN+rVV10": -2.45, "rev-vdW-DF2": -1.38, "optB88-vdW": -1.45, "spread": "1.07 eV (44%)"}, "vibrations": "from the clean face and estimated", "log10_prefactor_per_second_at_250_C": 13.2, "notes_on_the_results": {"doubts": ["By r²SCAN+rVV10 at 250 °C its product mostly falls back, so its rate rests on the assumed further step, and would be higher if that is quicker, as when its parts move apart on the metal or one of them desorbs.", "Its saddle wasn't followed down to the reactants and the products.", "The search moved inhibitors by up to 2.4 Å across the face, and the energies include that. No barrier to those moves was calculated, so the layer may block more than this shows."]}}, "log10_rate_of_the_fastest_reaction_per_site_per_second": {"r²SCAN+rVV10": [-6.6, -5.2, -4.2], "rev-vdW-DF2": [-10.1, -8.1, -6.6], "optB88-vdW": [-11.0, -8.8, -7.2], "spread": [4.4, 3.6, 3.0]}, "notes_on_the_results": {"doubts": ["The search moved inhibitors by up to 1.8 Å across the face, and the energies include that. No barrier to those moves was calculated, so the layer may block more than this shows."]}}}, "comparison": {"about": "These are calculated steps on ideal slabs, and no forecast of whether or where a film grows, even where the methods agree. A rule that we built on such steps called 22 of 50 published cases of selective deposition rightly (44%), where always saying “no selectivity” gets 25. What follows comes from the same states as the rates above. The precursor's uptake is how often an empty site gains it for at least a second. Where the bound molecule stays that long, every collision is assumed to count, less any that a calculated saddle before that state turns back. Otherwise it's the collisions times the chance of its likeliest reaction that leaves its central atom there. It has a range where a product can fall back or carry that atom off, or where the whole molecule, if it ignored its neighbours, would fill most sites but leaves within a second, as the further step that uses that state up takes a second or no time. Where r²SCAN+rVV10 has a by-product leave within that second, its calculated exit is the further step, and gives no range. By our own criterion the inhibitor stays where a lone molecule takes the layer's form within 100 s at 100 Pa, and then can't return to the gas within a second. A form that loses an H to a metal, or an acidic one to a bare metallic nitride's N or a metal's adsorbed O (whose hop to the metal is assumed), stays instead unless it's over 0.2 eV uphill in free energy, with that H adsorbed or gone as H₂ at 0.1 Pa, and always where we lack the H's energy. The layer is then taken to be complete, unless heat removes one of its molecules, or takes one over the top of a scission on a metal (other than a β hydrogen's), within a second, which may only thin it, and the precursor then has no rate. Nor has it where a form that wouldn't last crosses such a top, or loses one of two fragments other than H, sooner than it returns to the gas. Otherwise, where no form stays the surface is taken to be clean, though a few molecules may still break there, and where only another form does, whose layer wasn't calculated, the precursor has no rate. A layer is full by our own cut-off on what a further molecule gains, and a missing molecule's site is as it was before the inhibitor came. Further bonds, cross-links and reactions of a molecule's leftover ligands are left out, and only a few sorts of loss were searched. A form that has given off a by-product is assumed not to return, though on a hydroxylated oxide it might, by taking a neighbouring OH's proton.", "the_inhibitor's_fate": {"Cu(111)": {"r²SCAN+rVV10": ["stays", "thins or decomposes", "thins or decomposes"], "rev-vdW-DF2": ["stays", "thins or decomposes", "thins or decomposes"], "optB88-vdW": ["stays", "thins or decomposes", "thins or decomposes"]}, "SiOCH": {"r²SCAN+rVV10": ["reacts too slowly to stay", "reacts too slowly to stay", "reacts too slowly to stay"], "rev-vdW-DF2": ["reacts too slowly to stay", "reacts too slowly to stay", "reacts too slowly to stay"], "optB88-vdW": ["reacts too slowly to stay", "reacts too slowly to stay", "reacts too slowly to stay"], "HSE06-D3(BJ)": ["reacts too slowly to stay", "reacts too slowly to stay", "reacts too slowly to stay"], "ωB97M-V": ["reacts too slowly to stay", "reacts too slowly to stay", "reacts too slowly to stay"]}}, "log10_of_the_precursor's_uptake_on_Cu(111)_over_that_on_SiOCH": {"without the inhibitor": {"r²SCAN+rVV10": [13.2, 11.5, 10.2], "rev-vdW-DF2": [13.8, 11.9, 10.6], "optB88-vdW": [12.0, 10.5, 9.5], "spread": [1.8, 1.4, 1.1]}}, "at_250_C": {"the inhibitor": "By r²SCAN+rVV10, on Cu(111) the inhibitor thins or decomposes, and on SiOCH it reacts too slowly to stay. On Cu(111) the layer's form lasts only if the H that it loses is carried off. On Cu(111) heat breaks up a better-held molecule of the layer in very roughly 10^0 s (CH₃S* → CH₃* + S*, +0.4 eV), though its fragments may rejoin. What that leaves can differ from the calculated gap.", "without the inhibitor": "By r²SCAN+rVV10, on Cu(111) the precursor binds by 3.6 eV and stays, and is assumed to be taken up at every collision, which is an upper limit, as any barrier on its way in is left out. On SiOCH the precursor is taken up by reacting (C–H* + RuO₄ → C–(RuO₄·H)*), at about 10^-7 s⁻¹. On SiOCH a reaction whose path wasn't found could be faster. Its calculated uptake is at least tenfold faster on Cu(111) by all 3 methods."}}, "run_times": {"about": "Measured hours of all the calculations that this pair draws on, most of which other records share. A card is a GPU.", "programs": ["dft", "dft", "PET-MAD-S 1.6.0", "simple-dftd3 1.7"], "r²SCAN+rVV10": {"core_hours": 1295.12}, "rev-vdW-DF2": {"core_hours": 142.24}, "optB88-vdW": {"core_hours": 171.27}, "HSE06-D3(BJ)": {"core_hours": 3.04, "card_hours": 0.08}, "ωB97M-V": {"core_hours": 4.42, "card_hours": 0.17}, "searches, and other runs": {"core_hours": 399.52, "card_hours": 0.22}}}